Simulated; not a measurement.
{"material": "amorphous Hf₀.₇Ga₀.₃O₁.₃₅N₀.₃₄ on 4H-SiC", "family": "amorphous insulators on GaN and silicon carbide", "design": {"channel": "4H-SiC", "host": "Hf", "guest": "Ga", "share": 0.3, "nitrogen": 0.2}, "what": "one periodic stack of amorphous Hf₀.₇Ga₀.₃O₁.₃₅N₀.₃₄ and 4H-SiC(0001), with two interfaces", "formula": "Ga11Hf26C120H24N15O58Si120", "method": "Quenched from the melt with the learned potential PET-MAD, and partly relaxed in r²SCAN with the channel's inner planes held. The barriers use this stack's line-up, HSE06 edges for the channel, and dielectric-dependent PBE0 edges for the vibrating glass. The channel is two mirrored halves, whose backs are capped with hydrogen and face each other across a gap.", "check_against_measurements": {"summary": "Barriers for holes were compared with 18 photoemission values from three groups, mostly of simple oxides on GaN. A change of insulator within one group's values was 0.63 eV off, against 1.03 eV for predicting no change, but among the metal oxides alone it was hardly better than predicting no change. Barriers for electrons failed the same check (1.6 eV off, no better than no change), and oxynitrides, the interface's own dipole and the other properties are unchecked.", "properties": {"barrier for holes": {"bar": "missed, with an error in a change of 0.63 eV, where 0.5 was allowed and predicting no change gives 1.03", "least_change_taken_as_resolved": "0.65 eV"}}, "failed": {"barrier for electrons": "an error in a change of 1.63 eV, against a bar of 0.50 and 1.60 for predicting no change"}}, "known_limit": "Against 12 measured cases on GaN and SiC, ten of this method's conduction edges were within about 0.8 eV, as often high as low. MgO's was about 3 eV too low, and that of an oxide of Al and Ti 1.5 eV too high. So a change in the barrier for electrons between insulators was no better than predicting none.", "caveats": ["By our own rule, a cell is partly crystallised if its cations' strongest Bragg peak is over half a perfect crystal's. Glassy ones have 0.15 to 0.4 of it, and some lie between.", "The hybrid's gaps of these glasses can miss those of real films by about 2 eV either way. Silica's is 9.9 eV against a measured 8.9 (Afanas'ev and Stesmans, 2000), and MgO's barriers on GaN are 2.3 eV for holes and 0.1 for electrons, against a measured 1.2 and 2.8 (Supardan and colleagues, 2019)."], "against_photoemission": "This very pair wasn't compared. In the check's HfO₂ on 4H-SiC, the insulator's conduction edge over the channel's valence edge is 0.23 eV above one group's measured value, and the barrier for holes is 0.57 eV above one group's measured value. Nitrogen moves the valence edge, and this design may miss by another amount.", "quench_ps": 13.8, "partly_crystallised": false, "strongest_bragg_peak_of_the_cations": 0.264, "barriers_ev": {"electrons": 0.001, "holes": 1.45}, "r2scan_gap_at_one_k_point_ev": 2.828, "largest_force_left_ev_angstrom": 0.113, "structure_from_learned_potential": {"lattice_angstrom": [[9.228, 5.328, 0.0], [-9.228, 5.328, 0.0], [0.0, 0.0, 43.51]], "sites_fractional": [["Si", 0.993, 0.5016, 0.6308], ["Si", 0.1644, 0.8357, 0.6296], ["Si", 0.9976, 0.0054, 0.6301], ["Si", 0.1637, 0.335, 0.6312], ["Si", 0.3256, 0.6643, 0.6297], ["Si", 0.329, 0.1665, 0.6307], ["Si", 0.4962, 0.5013, 0.63], ["Si", 0.6636, 0.833, 0.629], ["Si", 0.4949, 0.9986, 0.6312], ["Si", 0.6626, 0.334, 0.629], ["Si", 0.8306, 0.6672, 0.6281], ["Si", 0.8237, 0.1629, 0.6298], ["C", 0.1608, 0.6658, 0.6155], ["C", 0.3306, 0.0002, 0.6154], ["C", 0.1643, 0.1701, 0.6158], ["C", 0.3288, 0.4997, 0.6157], ["C", 0.4951, 0.8314, 0.6162], ["C", 0.4966, 0.3345, 0.6158], ["C", 0.6635, 0.6666, 0.6151], ["C", 0.8291, 0.9999, 0.6149], ["C", 0.6609, 0.1662, 0.6153], ["C", 0.8295, 0.5, 0.615], ["C", 0.9975, 0.8362, 0.6157], ["C", 0.9952, 0.3337, 0.6173], ["Si", 0.1656, 0.6664, 0.572], ["Si", 0.3331, 0.0001, 0.5723], ["Si", 0.1664, 0.1675, 0.5723], ["Si", 0.3322, 0.4994, 0.5721], ["Si", 0.4989, 0.8331, 0.5723], ["Si", 0.4992, 0.3333, 0.5722], ["Si", 0.666, 0.6666, 0.5717], ["Si", 0.8328, 0.0, 0.5718], ["Si", 0.6653, 0.1663, 0.5721], ["Si", 0.8329, 0.4998, 0.5717], ["Si", 0.9999, 0.8343, 0.572], ["Si", 0.9994, 0.3335, 0.5727], ["C", 0.1667, 0.5, 0.5576], ["C", 0.3333, 0.8333, 0.5576], ["C", 0.1667, 1.0, 0.5576], ["C", 0.3333, 0.3333, 0.5576], ["C", 0.5, 0.6667, 0.5576], ["C", 0.5, 0.1667, 0.5576], ["C", 0.6667, 0.5, 0.5576], ["C", 0.8333, 0.8333, 0.5576], ["C", 0.6667, 1.0, 0.5576], ["C", 0.8333, 0.3333, 0.5576], ["C", 0.0, 0.6667, 0.5576], ["C", 0.0, 0.1667, 0.5576], ["Si", 0.1667, 0.5, 0.5141], ["Si", 0.3333, 0.8333, 0.5141], ["Si", 0.1667, 1.0, 0.5141], ["Si", 0.3333, 0.3333, 0.5141], ["Si", 0.5, 0.6667, 0.5141], ["Si", 0.5, 0.1667, 0.5141], ["Si", 0.6667, 0.5, 0.5141], ["Si", 0.8333, 0.8333, 0.5141], ["Si", 0.6667, 1.0, 0.5141], ["Si", 0.8333, 0.3333, 0.5141], ["Si", 0.0, 0.6667, 0.5141], ["Si", 0.0, 0.1667, 0.5141], ["C", 0.1667, 0.6667, 0.4996], ["C", 0.3333, 0.0, 0.4996], ["C", 0.1667, 0.1667, 0.4996], ["C", 0.3333, 0.5, 0.4996], ["C", 0.5, 0.8333, 0.4996], ["C", 0.5, 0.3333, 0.4996], ["C", 0.6667, 0.6667, 0.4996], ["C", 0.8333, 0.0, 0.4996], ["C", 0.6667, 0.1667, 0.4996], ["C", 0.8333, 0.5, 0.4996], ["C", 0.0, 0.8333, 0.4996], ["C", 0.0, 0.3333, 0.4996], ["Si", 0.1667, 0.6667, 0.4562], ["Si", 0.3333, 0.0, 0.4562], ["Si", 0.1667, 0.1667, 0.4562], ["Si", 0.3333, 0.5, 0.4562], ["Si", 0.5, 0.8333, 0.4562], ["Si", 0.5, 0.3333, 0.4562], ["Si", 0.6667, 0.6667, 0.4562], ["Si", 0.8333, 0.0, 0.4562], ["Si", 0.6667, 0.1667, 0.4562], ["Si", 0.8333, 0.5, 0.4562], ["Si", 0.0, 0.8333, 0.4562], ["Si", 0.0, 0.3333, 0.4562], ["C", 1.0, 0.5, 0.4419], ["C", 0.1667, 0.8333, 0.4419], ["C", 0.0, 0.0, 0.4419], ["C", 0.1667, 0.3333, 0.4419], ["C", 0.3333, 0.6667, 0.4419], ["C", 0.3333, 0.1667, 0.4419], ["C", 0.5, 0.5, 0.4419], ["C", 0.6667, 0.8333, 0.4419], ["C", 0.5, 1.0, 0.4419], ["C", 0.6667, 0.3333, 0.4419], ["C", 0.8333, 0.6667, 0.4419], ["C", 0.8333, 0.1667, 0.4419], ["Si", 1.0, 0.5, 0.3984], ["Si", 0.1667, 0.8333, 0.3984], ["Si", 0.0, 0.0, 0.3984], ["Si", 0.1667, 0.3333, 0.3984], ["Si", 0.3333, 0.6667, 0.3984], ["Si", 0.3333, 0.1667, 0.3984], ["Si", 0.5, 0.5, 0.3984], ["Si", 0.6667, 0.8333, 0.3984], ["Si", 0.5, 1.0, 0.3984], ["Si", 0.6667, 0.3333, 0.3984], ["Si", 0.8333, 0.6667, 0.3984], ["Si", 0.8333, 0.1667, 0.3984], ["C", 0.1667, 0.6667, 0.3839], ["C", 0.3333, 0.0, 0.3839], ["C", 0.1667, 0.1667, 0.3839], ["C", 0.3333, 0.5, 0.3839], ["C", 0.5, 0.8333, 0.3839], ["C", 0.5, 0.3333, 0.3839], ["C", 0.6667, 0.6667, 0.3839], ["C", 0.8333, 0.0, 0.3839], ["C", 0.6667, 0.1667, 0.3839], ["C", 0.8333, 0.5, 0.3839], ["C", 0.0, 0.8333, 0.3839], ["C", 0.0, 0.3333, 0.3839], ["H", 0.1667, 0.6667, 0.3593], ["H", 0.3333, 0.0, 0.3593], ["H", 0.1667, 0.1667, 0.3593], ["H", 0.3333, 0.5, 0.3593], ["H", 0.5, 0.8333, 0.3593], ["H", 0.5, 0.3333, 0.3593], ["H", 0.6667, 0.6667, 0.3593], ["H", 0.8333, 0.0, 0.3593], ["H", 0.6667, 0.1667, 0.3593], ["H", 0.8333, 0.5, 0.3593], ["H", 0.0, 0.8333, 0.3593], ["H", 0.0, 0.3333, 0.3593], ["Si", 0.0048, 0.5058, 0.0007], ["Si", 0.1692, 0.8389, 0.9997], ["Si", 0.0019, 0.006, 0.9998], ["Si", 0.1725, 0.339, 0.9988], ["Si", 0.3361, 0.6706, 0.0004], ["Si", 0.3369, 0.1744, 0.9991], ["Si", 0.5021, 0.5034, 0.9998], ["Si", 0.67, 0.8388, 0.9999], ["Si", 0.4987, 0.0037, 0.0009], ["Si", 0.669, 0.3366, 0.9997], ["Si", 0.8366, 0.6705, 0.0004], ["Si", 0.8372, 0.1713, 0.0006], ["C", 0.1691, 0.6715, 0.0146], ["C", 0.3338, 0.0055, 0.015], ["C", 0.1684, 0.1712, 0.0139], ["C", 0.336, 0.5035, 0.0146], ["C", 0.5029, 0.837, 0.0144], ["C", 0.5036, 0.338, 0.0145], ["C", 0.6695, 0.6711, 0.0135], ["C", 0.8356, 0.0041, 0.0148], ["C", 0.6695, 0.1701, 0.0144], ["C", 0.8366, 0.5041, 0.0144], ["C", 0.0009, 0.8379, 0.0139], ["C", 0.0041, 0.3379, 0.0138], ["Si", 0.1671, 0.6676, 0.0579], ["Si", 0.3332, 0.0011, 0.0578], ["Si", 0.167, 0.1675, 0.0574], ["Si", 0.3335, 0.5001, 0.0577], ["Si", 0.5005, 0.8338, 0.0578], ["Si", 0.5003, 0.3337, 0.0576], ["Si", 0.667, 0.6674, 0.0576], ["Si", 0.8336, 0.0007, 0.058], ["Si", 0.6671, 0.1673, 0.0578], ["Si", 0.8338, 0.5007, 0.0579], ["Si", 0.0003, 0.8343, 0.0577], ["Si", 0.0009, 0.3341, 0.0577], ["C", 0.1667, 0.5, 0.0722], ["C", 0.3333, 0.8333, 0.0722], ["C", 0.1667, 1.0, 0.0722], ["C", 0.3333, 0.3333, 0.0722], ["C", 0.5, 0.6667, 0.0722], ["C", 0.5, 0.1667, 0.0722], ["C", 0.6667, 0.5, 0.0722], ["C", 0.8333, 0.8333, 0.0722], ["C", 0.6667, 1.0, 0.0722], ["C", 0.8333, 0.3333, 0.0722], ["C", 0.0, 0.6667, 0.0722], ["C", 0.0, 0.1667, 0.0722], ["Si", 0.1667, 0.5, 0.1157], ["Si", 0.3333, 0.8333, 0.1157], ["Si", 0.1667, 1.0, 0.1157], ["Si", 0.3333, 0.3333, 0.1157], ["Si", 0.5, 0.6667, 0.1157], ["Si", 0.5, 0.1667, 0.1157], ["Si", 0.6667, 0.5, 0.1157], ["Si", 0.8333, 0.8333, 0.1157], ["Si", 0.6667, 1.0, 0.1157], ["Si", 0.8333, 0.3333, 0.1157], ["Si", 0.0, 0.6667, 0.1157], ["Si", 0.0, 0.1667, 0.1157], ["C", 0.1667, 0.6667, 0.1302], ["C", 0.3333, 0.0, 0.1302], ["C", 0.1667, 0.1667, 0.1302], ["C", 0.3333, 0.5, 0.1302], ["C", 0.5, 0.8333, 0.1302], ["C", 0.5, 0.3333, 0.1302], ["C", 0.6667, 0.6667, 0.1302], ["C", 0.8333, 0.0, 0.1302], ["C", 0.6667, 0.1667, 0.1302], ["C", 0.8333, 0.5, 0.1302], ["C", 0.0, 0.8333, 0.1302], ["C", 0.0, 0.3333, 0.1302], ["Si", 0.1667, 0.6667, 0.1736], ["Si", 0.3333, 0.0, 0.1736], ["Si", 0.1667, 0.1667, 0.1736], ["Si", 0.3333, 0.5, 0.1736], ["Si", 0.5, 0.8333, 0.1736], ["Si", 0.5, 0.3333, 0.1736], ["Si", 0.6667, 0.6667, 0.1736], ["Si", 0.8333, 0.0, 0.1736], ["Si", 0.6667, 0.1667, 0.1736], ["Si", 0.8333, 0.5, 0.1736], ["Si", 0.0, 0.8333, 0.1736], ["Si", 0.0, 0.3333, 0.1736], ["C", 1.0, 0.5, 0.188], ["C", 0.1667, 0.8333, 0.188], ["C", 0.0, 0.0, 0.188], ["C", 0.1667, 0.3333, 0.188], ["C", 0.3333, 0.6667, 0.188], ["C", 0.3333, 0.1667, 0.188], ["C", 0.5, 0.5, 0.188], ["C", 0.6667, 0.8333, 0.188], ["C", 0.5, 1.0, 0.188], ["C", 0.6667, 0.3333, 0.188], ["C", 0.8333, 0.6667, 0.188], ["C", 0.8333, 0.1667, 0.188], ["Si", 1.0, 0.5, 0.2315], ["Si", 0.1667, 0.8333, 0.2315], ["Si", 0.0, 0.0, 0.2315], ["Si", 0.1667, 0.3333, 0.2315], ["Si", 0.3333, 0.6667, 0.2315], ["Si", 0.3333, 0.1667, 0.2315], ["Si", 0.5, 0.5, 0.2315], ["Si", 0.6667, 0.8333, 0.2315], ["Si", 0.5, 1.0, 0.2315], ["Si", 0.6667, 0.3333, 0.2315], ["Si", 0.8333, 0.6667, 0.2315], ["Si", 0.8333, 0.1667, 0.2315], ["C", 0.1667, 0.6667, 0.246], ["C", 0.3333, 0.0, 0.246], ["C", 0.1667, 0.1667, 0.246], ["C", 0.3333, 0.5, 0.246], ["C", 0.5, 0.8333, 0.246], ["C", 0.5, 0.3333, 0.246], ["C", 0.6667, 0.6667, 0.246], ["C", 0.8333, 0.0, 0.246], ["C", 0.6667, 0.1667, 0.246], ["C", 0.8333, 0.5, 0.246], ["C", 0.0, 0.8333, 0.246], ["C", 0.0, 0.3333, 0.246], ["H", 0.1667, 0.6667, 0.2706], ["H", 0.3333, 0.0, 0.2706], ["H", 0.1667, 0.1667, 0.2706], ["H", 0.3333, 0.5, 0.2706], ["H", 0.5, 0.8333, 0.2706], ["H", 0.5, 0.3333, 0.2706], ["H", 0.6667, 0.6667, 0.2706], ["H", 0.8333, 0.0, 0.2706], ["H", 0.6667, 0.1667, 0.2706], ["H", 0.8333, 0.5, 0.2706], ["H", 0.0, 0.8333, 0.2706], ["H", 0.0, 0.3333, 0.2706], ["Hf", 0.3731, 0.3532, 0.932], ["Hf", 0.6382, 0.698, 0.815], ["O", 0.6664, 0.3412, 0.6674], ["O", 0.325, 0.8177, 0.7945], ["Hf", 0.0223, 0.1818, 0.9315], ["O", 0.4892, 0.5112, 0.6674], ["O", 0.7487, 0.6309, 0.8448], ["O", 0.3492, 0.6936, 0.8507], ["Hf", 0.1867, 0.5299, 0.9331], ["Hf", 0.499, 0.1667, 0.6941], ["Hf", 0.6977, 0.9959, 0.873], ["O", 0.6622, 0.5437, 0.7883], ["Hf", 0.7966, 0.509, 0.7001], ["Ga", 0.8386, 0.497, 0.944], ["Hf", 0.6044, 0.9345, 0.7016], ["O", 0.7002, 0.3503, 0.8506], ["N", 0.1256, 0.9761, 0.7751], ["O", 0.5277, 0.3713, 0.8994], ["Hf", 0.9724, 0.1844, 0.6971], ["O", 0.8181, 0.3805, 0.7821], ["O", 0.4696, 0.7319, 0.7186], ["O", 0.6839, 0.8543, 0.9616], ["O", 0.8325, 0.0047, 0.9089], ["O", 0.6954, 0.6837, 0.9049], ["Ga", 0.4024, 0.308, 0.8214], ["O", 0.3211, 0.4921, 0.9041], ["O", 0.1762, 0.1814, 0.9038], ["O", 0.3477, 0.0157, 0.9028], ["O", 0.0178, 0.8726, 0.9057], ["N", 0.4919, 0.0042, 0.9618], ["O", 0.4969, 0.4988, 0.9624], ["O", 0.4554, 0.497, 0.8376], ["Hf", 0.5362, 0.2044, 0.8787], ["O", 0.9819, 0.5162, 0.6693], ["N", 0.1762, 0.3426, 0.9587], ["N", 0.4584, 0.2128, 0.7882], ["O", 0.8118, 0.1497, 0.6671], ["N", 0.119, 0.4224, 0.8447], ["O", 0.2478, 0.289, 0.7977], ["Hf", 0.2979, 0.2233, 0.7555], ["Hf", 0.3447, 0.6985, 0.7587], ["Ga", 0.7733, 0.0782, 0.8098], ["Ga", 0.0934, 0.303, 0.8116], ["N", 0.5024, 0.0001, 0.6704], ["N", 0.1146, 0.1726, 0.7288], ["O", 0.165, 0.5409, 0.7844], ["Hf", 0.9087, 0.3701, 0.8721], ["N", 0.34, 0.1822, 0.9597], ["O", 0.8307, 0.178, 0.8487], ["O", 0.2569, 0.8047, 0.7338], ["Hf", 0.8479, 0.8253, 0.9303], ["O", 0.1955, 0.5334, 0.7254], ["O", 0.3268, 0.6627, 0.9632], ["Hf", 0.6244, 0.2208, 0.7633], ["O", 0.0252, 0.9745, 0.8435], ["O", 0.163, 0.8273, 0.6673], ["O", 0.0058, 0.51, 0.9619], ["Hf", 0.3489, 0.5028, 0.6985], ["O", 0.8332, 0.4895, 0.9022], ["Ga", 0.0958, 0.8162, 0.7494], ["Hf", 0.1622, 0.0154, 0.8764], ["N", 0.8091, 0.9785, 0.7214], ["N", 0.9952, 0.0168, 0.6695], ["O", 0.6074, 0.0715, 0.796], ["O", 0.8272, 0.8398, 0.7904], ["N", 0.9785, 0.6044, 0.7292], ["O", 0.9999, 0.6922, 0.7999], ["Hf", 0.8061, 0.5151, 0.8157], ["O", 0.6712, 0.8332, 0.6673], ["N", 0.4069, 0.4301, 0.7359], ["O", 0.8994, 0.2941, 0.7227], ["O", 0.6909, 0.1603, 0.9011], ["O", 0.7293, 0.6424, 0.7216], ["Hf", 0.4042, 0.0186, 0.8162], ["O", 0.3413, 0.1046, 0.7266], ["O", 0.3035, 0.6482, 0.6679], ["O", 0.5173, 0.6843, 0.7775], ["Ga", 0.3091, 0.5025, 0.8616], ["N", 0.3321, 0.1636, 0.6695], ["Hf", 0.8379, 0.8337, 0.6945], ["O", 0.5177, 0.0149, 0.8547], ["Ga", 0.5834, 0.5684, 0.7513], ["O", 0.5353, 0.8707, 0.9034], ["O", 0.6849, 0.3471, 0.9624], ["O", 0.0272, 0.8839, 0.717], ["Ga", 0.702, 0.5416, 0.8842], ["O", 0.2245, 0.8579, 0.8479], ["Hf", 0.3443, 0.8294, 0.8835], ["Hf", 0.1652, 0.6501, 0.8246], ["O", 0.1827, 0.6706, 0.9041], ["O", 0.8416, 0.6667, 0.9614], ["Ga", 0.0079, 0.8751, 0.8088], ["O", 0.1719, 0.8475, 0.9625], ["N", 0.942, 0.1697, 0.787], ["O", 0.6845, 0.8955, 0.8331], ["O", 0.8258, 0.6624, 0.6664], ["Ga", 0.1698, 0.0643, 0.6956], ["Hf", 0.9523, 0.0177, 0.7585], ["Hf", 0.6538, 0.0127, 0.9394], ["O", 0.1641, 0.3431, 0.6706], ["Ga", 0.3281, 0.0104, 0.9466], ["O", 0.0067, 0.345, 0.9094], ["Hf", 0.158, 0.6785, 0.6953], ["Hf", 0.9956, 0.4466, 0.7518], ["N", 0.3657, 0.1573, 0.8489], ["O", 0.8409, 0.1644, 0.9621], ["O", 0.6428, 0.3468, 0.7258], ["O", 0.9685, 0.549, 0.8465], ["O", 0.9896, 0.0091, 0.9615], ["O", 0.5789, 0.0697, 0.7301]]}, "structure_after_r2scan": {"lattice_angstrom": [[9.228, 5.328, 0.0], [-9.228, 5.328, 0.0], [0.0, 0.0, 43.51]], "sites_fractional": [["Si", 0.9938, 0.4989, 0.6305], ["Si", 0.1651, 0.8327, 0.6298], ["Si", 0.998, 0.0018, 0.6302], ["Si", 0.1639, 0.3317, 0.631], ["Si", 0.3272, 0.6613, 0.6295], ["Si", 0.33, 0.1643, 0.6308], ["Si", 0.4972, 0.4991, 0.6297], ["Si", 0.6647, 0.8308, 0.6288], ["Si", 0.4961, 0.9964, 0.6312], ["Si", 0.6633, 0.3314, 0.6288], ["Si", 0.8308, 0.6639, 0.628], ["Si", 0.825, 0.1607, 0.6296], ["C", 0.1622, 0.6639, 0.6156], ["C", 0.331, 0.998, 0.6155], ["C", 0.1649, 0.1673, 0.6158], ["C", 0.3294, 0.497, 0.6155], ["C", 0.496, 0.8291, 0.6162], ["C", 0.4974, 0.3325, 0.6157], ["C", 0.6644, 0.6646, 0.615], ["C", 0.83, 0.9978, 0.6148], ["C", 0.6622, 0.1644, 0.6153], ["C", 0.8302, 0.4975, 0.6149], ["C", 0.9982, 0.8332, 0.6158], ["C", 0.996, 0.3316, 0.6172], ["Si", 0.1658, 0.666, 0.5721], ["Si", 0.3331, 0.9996, 0.5724], ["Si", 0.1665, 0.1669, 0.5724], ["Si", 0.3323, 0.4989, 0.5721], ["Si", 0.4992, 0.8326, 0.5723], ["Si", 0.4992, 0.3328, 0.5722], ["Si", 0.6661, 0.6662, 0.5718], ["Si", 0.8329, 0.9996, 0.5719], ["Si", 0.6655, 0.1659, 0.5721], ["Si", 0.8329, 0.4993, 0.5717], ["Si", 0.0, 0.8337, 0.5722], ["Si", 0.9995, 0.3331, 0.5727], ["C", 0.1667, 0.5, 0.5576], ["C", 0.3333, 0.8333, 0.5576], ["C", 0.1667, 1.0, 0.5576], ["C", 0.3333, 0.3333, 0.5576], ["C", 0.5, 0.6667, 0.5576], ["C", 0.5, 0.1667, 0.5576], ["C", 0.6667, 0.5, 0.5576], ["C", 0.8333, 0.8333, 0.5576], ["C", 0.6667, 1.0, 0.5576], ["C", 0.8333, 0.3333, 0.5576], ["C", 0.0, 0.6667, 0.5576], ["C", 0.0, 0.1667, 0.5576], ["Si", 0.1667, 0.5, 0.5141], ["Si", 0.3333, 0.8333, 0.5141], ["Si", 0.1667, 1.0, 0.5141], ["Si", 0.3333, 0.3333, 0.5141], ["Si", 0.5, 0.6667, 0.5141], ["Si", 0.5, 0.1667, 0.5141], ["Si", 0.6667, 0.5, 0.5141], ["Si", 0.8333, 0.8333, 0.5141], ["Si", 0.6667, 1.0, 0.5141], ["Si", 0.8333, 0.3333, 0.5141], ["Si", 0.0, 0.6667, 0.5141], ["Si", 0.0, 0.1667, 0.5141], ["C", 0.1667, 0.6667, 0.4996], ["C", 0.3333, 0.0, 0.4996], ["C", 0.1667, 0.1667, 0.4996], ["C", 0.3333, 0.5, 0.4996], ["C", 0.5, 0.8333, 0.4996], ["C", 0.5, 0.3333, 0.4996], ["C", 0.6667, 0.6667, 0.4996], ["C", 0.8333, 0.0, 0.4996], ["C", 0.6667, 0.1667, 0.4996], ["C", 0.8333, 0.5, 0.4996], ["C", 0.0, 0.8333, 0.4996], ["C", 0.0, 0.3333, 0.4996], ["Si", 0.1667, 0.6667, 0.4562], ["Si", 0.3333, 0.0, 0.4562], ["Si", 0.1667, 0.1667, 0.4562], ["Si", 0.3333, 0.5, 0.4562], ["Si", 0.5, 0.8333, 0.4562], ["Si", 0.5, 0.3333, 0.4562], ["Si", 0.6667, 0.6667, 0.4562], ["Si", 0.8333, 0.0, 0.4562], ["Si", 0.6667, 0.1667, 0.4562], ["Si", 0.8333, 0.5, 0.4562], ["Si", 0.0, 0.8333, 0.4562], ["Si", 0.0, 0.3333, 0.4562], ["C", 1.0, 0.5, 0.4419], ["C", 0.1667, 0.8333, 0.4419], ["C", 0.0, 0.0, 0.4419], ["C", 0.1667, 0.3333, 0.4419], ["C", 0.3333, 0.6667, 0.4419], ["C", 0.3333, 0.1667, 0.4419], ["C", 0.5, 0.5, 0.4419], ["C", 0.6667, 0.8333, 0.4419], ["C", 0.5, 1.0, 0.4419], ["C", 0.6667, 0.3333, 0.4419], ["C", 0.8333, 0.6667, 0.4419], ["C", 0.8333, 0.1667, 0.4419], ["Si", 1.0, 0.5, 0.3984], ["Si", 0.1667, 0.8333, 0.3984], ["Si", 0.0, 0.0, 0.3984], ["Si", 0.1667, 0.3333, 0.3984], ["Si", 0.3333, 0.6667, 0.3984], ["Si", 0.3333, 0.1667, 0.3984], ["Si", 0.5, 0.5, 0.3984], ["Si", 0.6667, 0.8333, 0.3984], ["Si", 0.5, 1.0, 0.3984], ["Si", 0.6667, 0.3333, 0.3984], ["Si", 0.8333, 0.6667, 0.3984], ["Si", 0.8333, 0.1667, 0.3984], ["C", 0.1667, 0.6667, 0.3839], ["C", 0.3333, 0.0, 0.3839], ["C", 0.1667, 0.1667, 0.3839], ["C", 0.3333, 0.5, 0.3839], ["C", 0.5, 0.8333, 0.3839], ["C", 0.5, 0.3333, 0.3839], ["C", 0.6667, 0.6667, 0.3839], ["C", 0.8333, 0.0, 0.3839], ["C", 0.6667, 0.1667, 0.3839], ["C", 0.8333, 0.5, 0.3839], ["C", 0.0, 0.8333, 0.3839], ["C", 0.0, 0.3333, 0.3839], ["H", 0.1667, 0.6667, 0.3593], ["H", 0.3333, 0.0, 0.3593], ["H", 0.1667, 0.1667, 0.3593], ["H", 0.3333, 0.5, 0.3593], ["H", 0.5, 0.8333, 0.3593], ["H", 0.5, 0.3333, 0.3593], ["H", 0.6667, 0.6667, 0.3593], ["H", 0.8333, 0.0, 0.3593], ["H", 0.6667, 0.1667, 0.3593], ["H", 0.8333, 0.5, 0.3593], ["H", 0.0, 0.8333, 0.3593], ["H", 0.0, 0.3333, 0.3593], ["Si", 0.0053, 0.5024, 0.0007], ["Si", 0.1695, 0.835, 0.9997], ["Si", 0.0022, 0.002, 1.0], ["Si", 0.1729, 0.3352, 0.9987], ["Si", 0.3362, 0.6672, 0.0004], ["Si", 0.3374, 0.1703, 0.999], ["Si", 0.5022, 0.5, 0.9998], ["Si", 0.6706, 0.8351, 0.0], ["Si", 0.4996, 0.0005, 0.0008], ["Si", 0.6696, 0.3337, 0.9997], ["Si", 0.837, 0.6665, 0.0004], ["Si", 0.8375, 0.1677, 0.0005], ["C", 0.1695, 0.6685, 0.0146], ["C", 0.3344, 0.0022, 0.0149], ["C", 0.169, 0.1678, 0.0138], ["C", 0.3367, 0.5009, 0.0145], ["C", 0.5031, 0.8338, 0.0142], ["C", 0.5039, 0.335, 0.0144], ["C", 0.67, 0.6676, 0.0134], ["C", 0.8362, 0.0012, 0.0149], ["C", 0.6701, 0.1676, 0.0143], ["C", 0.8372, 0.5011, 0.0144], ["C", 0.0014, 0.8345, 0.0138], ["C", 0.0044, 0.335, 0.0136], ["Si", 0.1671, 0.667, 0.0579], ["Si", 0.3333, 0.0005, 0.0578], ["Si", 0.1671, 0.1668, 0.0574], ["Si", 0.3336, 0.4995, 0.0577], ["Si", 0.5005, 0.8331, 0.0577], ["Si", 0.5003, 0.3331, 0.0576], ["Si", 0.667, 0.6667, 0.0576], ["Si", 0.8337, 0.0001, 0.058], ["Si", 0.6671, 0.1667, 0.0577], ["Si", 0.8339, 0.5001, 0.0579], ["Si", 0.0002, 0.8336, 0.0576], ["Si", 0.001, 0.3334, 0.0576], ["C", 0.1667, 0.5, 0.0722], ["C", 0.3333, 0.8333, 0.0722], ["C", 0.1667, 1.0, 0.0722], ["C", 0.3333, 0.3333, 0.0722], ["C", 0.5, 0.6667, 0.0722], ["C", 0.5, 0.1667, 0.0722], ["C", 0.6667, 0.5, 0.0722], ["C", 0.8333, 0.8333, 0.0722], ["C", 0.6667, 1.0, 0.0722], ["C", 0.8333, 0.3333, 0.0722], ["C", 0.0, 0.6667, 0.0722], ["C", 0.0, 0.1667, 0.0722], ["Si", 0.1667, 0.5, 0.1157], ["Si", 0.3333, 0.8333, 0.1157], ["Si", 0.1667, 1.0, 0.1157], ["Si", 0.3333, 0.3333, 0.1157], ["Si", 0.5, 0.6667, 0.1157], ["Si", 0.5, 0.1667, 0.1157], ["Si", 0.6667, 0.5, 0.1157], ["Si", 0.8333, 0.8333, 0.1157], ["Si", 0.6667, 1.0, 0.1157], ["Si", 0.8333, 0.3333, 0.1157], ["Si", 0.0, 0.6667, 0.1157], ["Si", 0.0, 0.1667, 0.1157], ["C", 0.1667, 0.6667, 0.1302], ["C", 0.3333, 0.0, 0.1302], ["C", 0.1667, 0.1667, 0.1302], ["C", 0.3333, 0.5, 0.1302], ["C", 0.5, 0.8333, 0.1302], ["C", 0.5, 0.3333, 0.1302], ["C", 0.6667, 0.6667, 0.1302], ["C", 0.8333, 0.0, 0.1302], ["C", 0.6667, 0.1667, 0.1302], ["C", 0.8333, 0.5, 0.1302], ["C", 0.0, 0.8333, 0.1302], ["C", 0.0, 0.3333, 0.1302], ["Si", 0.1667, 0.6667, 0.1736], ["Si", 0.3333, 0.0, 0.1736], ["Si", 0.1667, 0.1667, 0.1736], ["Si", 0.3333, 0.5, 0.1736], ["Si", 0.5, 0.8333, 0.1736], ["Si", 0.5, 0.3333, 0.1736], ["Si", 0.6667, 0.6667, 0.1736], ["Si", 0.8333, 0.0, 0.1736], ["Si", 0.6667, 0.1667, 0.1736], ["Si", 0.8333, 0.5, 0.1736], ["Si", 0.0, 0.8333, 0.1736], ["Si", 0.0, 0.3333, 0.1736], ["C", 1.0, 0.5, 0.188], ["C", 0.1667, 0.8333, 0.188], ["C", 0.0, 0.0, 0.188], ["C", 0.1667, 0.3333, 0.188], ["C", 0.3333, 0.6667, 0.188], ["C", 0.3333, 0.1667, 0.188], ["C", 0.5, 0.5, 0.188], ["C", 0.6667, 0.8333, 0.188], ["C", 0.5, 1.0, 0.188], ["C", 0.6667, 0.3333, 0.188], ["C", 0.8333, 0.6667, 0.188], ["C", 0.8333, 0.1667, 0.188], ["Si", 1.0, 0.5, 0.2315], ["Si", 0.1667, 0.8333, 0.2315], ["Si", 0.0, 0.0, 0.2315], ["Si", 0.1667, 0.3333, 0.2315], ["Si", 0.3333, 0.6667, 0.2315], ["Si", 0.3333, 0.1667, 0.2315], ["Si", 0.5, 0.5, 0.2315], ["Si", 0.6667, 0.8333, 0.2315], ["Si", 0.5, 1.0, 0.2315], ["Si", 0.6667, 0.3333, 0.2315], ["Si", 0.8333, 0.6667, 0.2315], ["Si", 0.8333, 0.1667, 0.2315], ["C", 0.1667, 0.6667, 0.246], ["C", 0.3333, 0.0, 0.246], ["C", 0.1667, 0.1667, 0.246], ["C", 0.3333, 0.5, 0.246], ["C", 0.5, 0.8333, 0.246], ["C", 0.5, 0.3333, 0.246], ["C", 0.6667, 0.6667, 0.246], ["C", 0.8333, 0.0, 0.246], ["C", 0.6667, 0.1667, 0.246], ["C", 0.8333, 0.5, 0.246], ["C", 0.0, 0.8333, 0.246], ["C", 0.0, 0.3333, 0.246], ["H", 0.1667, 0.6667, 0.2706], ["H", 0.3333, 0.0, 0.2706], ["H", 0.1667, 0.1667, 0.2706], ["H", 0.3333, 0.5, 0.2706], ["H", 0.5, 0.8333, 0.2706], ["H", 0.5, 0.3333, 0.2706], ["H", 0.6667, 0.6667, 0.2706], ["H", 0.8333, 0.0, 0.2706], ["H", 0.6667, 0.1667, 0.2706], ["H", 0.8333, 0.5, 0.2706], ["H", 0.0, 0.8333, 0.2706], ["H", 0.0, 0.3333, 0.2706], ["Hf", 0.3762, 0.3467, 0.9323], ["Hf", 0.6377, 0.6811, 0.8148], ["O", 0.6653, 0.3355, 0.6671], ["O", 0.3299, 0.8057, 0.7946], ["Hf", 0.0244, 0.1739, 0.9315], ["O", 0.4907, 0.5074, 0.6672], ["O", 0.7467, 0.6138, 0.8451], ["O", 0.3499, 0.6794, 0.851], ["Hf", 0.1876, 0.5226, 0.9332], ["Hf", 0.4998, 0.1618, 0.6944], ["Hf", 0.6979, 0.979, 0.873], ["O", 0.6659, 0.5301, 0.7882], ["Hf", 0.7977, 0.5017, 0.6999], ["Ga", 0.8403, 0.4908, 0.9439], ["Hf", 0.6022, 0.9257, 0.7016], ["O", 0.703, 0.3312, 0.8498], ["N", 0.128, 0.9635, 0.775], ["O", 0.5288, 0.361, 0.8989], ["Hf", 0.9721, 0.1772, 0.6972], ["O", 0.8232, 0.3715, 0.7822], ["O", 0.4706, 0.7214, 0.7184], ["O", 0.6845, 0.8488, 0.9617], ["O", 0.8349, 0.9959, 0.909], ["O", 0.6988, 0.6796, 0.9046], ["Ga", 0.4045, 0.2948, 0.821], ["O", 0.322, 0.4836, 0.9043], ["O", 0.1774, 0.1735, 0.9035], ["O", 0.349, 0.005, 0.9027], ["O", 0.0209, 0.8639, 0.9059], ["N", 0.4946, 1.0, 0.9616], ["O", 0.4968, 0.4926, 0.9623], ["O", 0.4556, 0.4837, 0.8373], ["Hf", 0.5402, 0.1939, 0.8785], ["O", 0.984, 0.512, 0.6691], ["N", 0.1776, 0.3355, 0.9585], ["N", 0.4629, 0.2024, 0.7877], ["O", 0.8155, 0.1477, 0.667], ["N", 0.1186, 0.4055, 0.8449], ["O", 0.2481, 0.275, 0.7978], ["Hf", 0.2987, 0.2109, 0.7555], ["Hf", 0.3465, 0.6864, 0.7587], ["Ga", 0.7732, 0.06, 0.8099], ["Ga", 0.09, 0.2792, 0.8129], ["N", 0.5036, 0.9962, 0.6705], ["N", 0.1163, 0.1659, 0.7288], ["O", 0.1669, 0.5311, 0.7841], ["Hf", 0.9096, 0.3533, 0.8721], ["N", 0.341, 0.1753, 0.9594], ["O", 0.8344, 0.1596, 0.8488], ["O", 0.26, 0.7938, 0.7337], ["Hf", 0.8517, 0.8189, 0.9304], ["O", 0.1965, 0.5227, 0.7247], ["O", 0.3259, 0.6572, 0.9631], ["Hf", 0.6311, 0.2121, 0.7634], ["O", 0.0303, 0.9653, 0.8433], ["O", 0.1639, 0.823, 0.6676], ["O", 0.0071, 0.5049, 0.9618], ["Hf", 0.3484, 0.4899, 0.6984], ["O", 0.8323, 0.4792, 0.9021], ["Ga", 0.0989, 0.8068, 0.7489], ["Hf", 0.1654, 0.0075, 0.8767], ["N", 0.8081, 0.9707, 0.7212], ["N", 0.9959, 0.0091, 0.6696], ["O", 0.6108, 0.0598, 0.7957], ["O", 0.8291, 0.8254, 0.7903], ["N", 0.9815, 0.5977, 0.7287], ["O", 0.002, 0.6799, 0.8009], ["Hf", 0.8092, 0.5017, 0.8162], ["O", 0.6728, 0.8296, 0.6671], ["N", 0.4097, 0.4171, 0.7354], ["O", 0.8999, 0.2853, 0.7234], ["O", 0.6945, 0.1495, 0.9003], ["O", 0.7302, 0.6337, 0.7214], ["Hf", 0.4079, 0.006, 0.8159], ["O", 0.3384, 0.0915, 0.7261], ["O", 0.3062, 0.6418, 0.6676], ["O", 0.5173, 0.6684, 0.7774], ["Ga", 0.3092, 0.488, 0.8617], ["N", 0.3346, 0.1626, 0.6698], ["Hf", 0.8366, 0.8255, 0.6944], ["O", 0.5203, 0.0016, 0.8546], ["Ga", 0.5856, 0.5533, 0.7514], ["O", 0.5353, 0.8606, 0.9037], ["O", 0.6852, 0.3432, 0.9623], ["O", 0.0235, 0.8766, 0.7177], ["Ga", 0.702, 0.5337, 0.8849], ["O", 0.2279, 0.8457, 0.8475], ["Hf", 0.3454, 0.818, 0.8832], ["Hf", 0.167, 0.6366, 0.8249], ["O", 0.1829, 0.6595, 0.9033], ["O", 0.8425, 0.6606, 0.9614], ["Ga", 0.0106, 0.8629, 0.8088], ["O", 0.1734, 0.842, 0.9625], ["N", 0.9415, 0.151, 0.7871], ["O", 0.6832, 0.8773, 0.8331], ["O", 0.8264, 0.6571, 0.6662], ["Ga", 0.17, 0.0557, 0.6953], ["Hf", 0.9532, 0.003, 0.7579], ["Hf", 0.6544, 0.0052, 0.9392], ["O", 0.1623, 0.3357, 0.6702], ["Ga", 0.3296, 0.0035, 0.9465], ["O", 0.0073, 0.3364, 0.9099], ["Hf", 0.1626, 0.672, 0.6945], ["Hf", 0.9993, 0.4411, 0.7516], ["N", 0.3694, 0.1451, 0.8487], ["O", 0.8403, 0.1577, 0.9619], ["O", 0.6474, 0.3386, 0.726], ["O", 0.9708, 0.5333, 0.8467], ["O", 0.9908, 0.0029, 0.9616], ["O", 0.5786, 0.0611, 0.7299]]}, "definitions": "The barrier for holes is the channel's valence edge less the insulator's, and that for electrons is the insulator's conduction edge less the channel's. By our own rule, the glass's valence edge passes over one filled level for every 20 anions, which in oxides usually puts it 0.2 to 0.7 eV under the highest, and with nitrogen can put it further. Its conduction edge passes over up to as many empty levels that are spread over fewer than ten atoms.", "run_times": ["r²SCAN and HSE06 on the channel's crystal (8 atoms): 8 s on 16 vCPUs (Intel Xeon).", "melt, quench and vibrations of the glass with PET-MAD, 6 runs (107 atoms): 1,908 to 2,082 s each on 4 vCPUs (AMD EPYC).", "r²SCAN relaxation of the glass in the DFT code, 6 runs (107 atoms): 168 to 627 s each on 16 vCPUs (AMD EPYC, Intel Xeon).", "levels of the glass in the DFT code, once with HSE06 and twice with dielectric-dependent PBE0, 6 runs (107 atoms): 485 to 1,202 s each on 16 vCPUs (AMD EPYC, Intel Xeon).", "melt and quench of the insulator on the channel with PET-MAD, 10 runs (278 atoms): 1,210 to 4,407 s each on 16 vCPUs (AMD EPYC).", "r²SCAN relaxation of the stack in the DFT code, 10 runs (374 atoms): 203 to 678 s each on 16 vCPUs (AMD EPYC, Intel Xeon)."]}